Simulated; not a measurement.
{"formula": "Be2Si2As3P", "space_group": "C2", "property": "band gap", "method": {"name": "HSE06, without phonons or spin–orbit coupling, but for the values that name the coupling", "program": "dft", "known_error": "In our tests on 150 semiconductors to which it gave 1 to 4 eV, HSE06 missed the measured gap by 0.3 eV on average, and was up to about 1 eV too narrow in ionic ones."}, "notes": ["In our tests on 16 gaps under 4 eV, HSE06 with the coupling was 0.2 eV narrower than measured on average, and it can be 1 eV narrower in an ionic crystal.", "Coordinates of k are in the reciprocal axes of the conventional cell."], "structure": {"cell": {"a": 11.766, "b": 5.283, "c": 5.275, "beta": 116.52}, "sites": [["Be", "4c", 0.1219, 0, 0.8638], ["Si", "4c", 0.1232, 0.5137, 0.379], ["As", "2a", 0, 0.242, 0], ["As", "4c", 0.25, 0.2576, 0.7682], ["P", "2b", 0, 0.7696, 0.5]], "relaxed_in": "r²SCAN", "starting_structure": "a calculated one from the Open Quantum Materials Database"}, "values": {"band_gap_eV": 1.6, "gap_type": "indirect", "valence_top_at": "Γ", "conduction_bottom_at": "zone-boundary point k = (1, 0, 0)", "least_direct_gap_eV": 1.67, "least_direct_gap_at": "Γ", "band_gap_with_spin_orbit_eV": 1.53}, "ground_state": {"method": "r²SCAN", "program": "dft", "energy_above_hull_meV_per_atom": 4, "band_gap_eV": 1.26, "magnetic_order": "none"}, "notes_on_the_results": {"notes": ["The gap with spin–orbit coupling is HSE06's, less the 0.07 eV that the coupling takes from the gap in r²SCAN on this structure."]}, "run_times": {"this_property": ["HSE06 single point with band energies, 2 runs (8 atoms, 5×5×5 k-mesh, bands at 1 k-point): 40 to 49 s each on 16 vCPUs (AMD EPYC).", "r²SCAN+SOC single point with band energies (8 atoms, 60 k-points, with a search for the band edges): 55 s on 16 vCPUs (AMD EPYC).", "Together these used 38 vCPU-minutes.", "Of these, the runs added for a study of the band edges with spin–orbit coupling used 15 vCPU-minutes."]}}